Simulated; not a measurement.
{"formula": "Sr2YPd4Ge3", "space_group": "P-4m2", "property": "Bader charges", "method": {"name": "r²SCAN, with Bader's analysis of the density", "program": "our DFT code", "known_error": "In our tests on over 100 crystals, our DFT code's and VASP's mean charges of an element differed by 0.01 e in the median, and by about 0.3 e at most, in perchlorates, where our DFT code's match a calculation with all the electrons."}, "notes": ["Sites are numbered by element in the order of the structure's list, and are given only where an element's atoms differ by 0.05 e or more.", "A Bader charge is not an oxidation state: in a salt it's usually smaller, and in an alloy it also counts how the atoms share the space.", "Our own script averages the atoms' charges, and gives any maximum of the density on a bond between two like atoms of a non-metal or metalloid to those atoms.", "Electrons between the atoms, as in an electride, count as an atom's unless the density has a maximum there."], "values": {"mean_charges_e": {"Sr": 1.39, "Y": 1.6, "Pd": -0.85, "Ge": -0.33}, "charges_of_unlike_sites_e": {"Pd1": -0.58, "Pd2": -0.59, "Pd3": -1.11, "Ge1": -0.84, "Ge2": -0.07}, "mean_basin_volumes_Å3": {"Sr": 18.7, "Y": 16.3, "Pd": 23.5, "Ge": 21.3}}, "structure": {"cell": {"a": 4.368, "c": 11.084}, "sites": [["Sr", "2g", 0, 0.5, 0.2715], ["Y", "1a", 0, 0, 0], ["Pd", "1c", 0.5, 0.5, 0.5], ["Pd", "1d", 0, 0, 0.5], ["Pd", "2g", 0, 0.5, 0.842], ["Ge", "1b", 0.5, 0.5, 0], ["Ge", "2g", 0, 0.5, 0.6166]], "relaxed_in": "r²SCAN", "starting_structure": "a calculated one from the Alexandria database"}, "ground_state": {"method": "r²SCAN", "program": "our DFT code", "energy_above_hull_meV_per_atom": 72, "magnetic_order": "none"}, "run_times": {"this_property": ["Our DFT code, r²SCAN single point with Bader charges (10 atoms, 384 k-points): 35 s on 4 vCPUs (AMD EPYC)."]}}